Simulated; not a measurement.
{"formula": "Ta6O13(TeO3)2", "space_group": "P6_3/m", "property": "point defect", "of": {"defect": "Te on Ta's site"}, "method": {"name": "HSE06 supercell at one k-point, with the atoms held where r²SCAN+rVV10 left them after a search in PBEsol, and corrected for its size", "program": "VASP 6.6.1, with our DFT code for the band gap and the permittivities, and pydefect 0.10.1 for the correction"}, "notes": ["Charges from +1 to −1 were calculated, in a supercell of 162 atoms whose images lie 10.8 Å apart. There, at one mean-value k-point, away from Γ, VASP relaxed eleven defect structures with PBEsol, and then, with r²SCAN+rVV10, the best at each charge that the defect held. A relaxation stops, often at its first step in the second functional, once it is predicted to gain under 4 meV more in the first or 8 meV in the second, and that gain is counted. One that runs out of steps may have up to 50 meV left. The size correction (after Kumagai and Oba) uses a static permittivity of 25 to 31 by axis.", "Only the nearest neighbours are listed, so longer bonds may be left out.", "In such a compound of Ta, HSE06's gap may be too wide as well as too narrow, and the levels' depths err with it.", "The remaining notes are on the crystal's structure and ground state.", "In a wide-gap oxide of Ti, V, Nb, Ta, Mo or W, the gap in r²SCAN+rVV10 is typically 0 to 15% below the measured edge of absorption, by our tests."], "structure": {"cell": {"a": 6.228, "c": 20.575}, "sites": [["Ta", "12i", 0.0015, 0.3615, 0.1588], ["Te", "4f", "1/3", "2/3", 0.5123], ["O", "4f", "1/3", "2/3", 0.1384], ["O", "4f", "1/3", "2/3", 0.6672], ["O", "6h", 0.036, 0.415, 0.25], ["O", "12i", 0.0007, 0.7536, 0.1567], ["O", "12i", 0.057, 0.6324, 0.561]], "relaxed_in": "r²SCAN+rVV10", "starting_structure": "a guess, made by putting other elements into another crystal's structure, and relaxing or resizing it with learned potentials"}, "values": {"host_band_gap_eV": 4.33, "stable_charges": [1, -1], "transition_levels": [{"charges": "+1/-1", "above_valence_band_eV": 2.51, "below_conduction_band_eV": 1.82}]}, "ground_state": {"method": "r²SCAN+rVV10", "program": "our DFT code", "energy_above_hull_meV_per_atom": 0, "magnetic_order": "none"}, "notes_on_the_results": {"notes": ["VASP then ran HSE06 on three of the defect's structures and on the perfect cell, with the atoms held. Those are the states that were stable in r²SCAN or might become so, and the hybrid hasn't tested any other charge. The valence-band top is the perfect cell's highest level, moved by r²SCAN's step from its k-point to the true top, and the gap of 4.3 eV is HSE06's by our DFT code. These values leave out spin–orbit coupling, which narrows the ground state's gap by 0.05 eV.", "As the Fermi level rises through the gap, the defect's charge goes from +1 to −1. (+1/−1) lies 2.51 eV above the valence-band top and 1.82 eV below the conduction-band bottom. It takes more than one electron at once (negative U), and there the charge 0 lies 0.29 eV higher.", "Counting from the valence-band top, the study from r²SCAN+rVV10's energies, in the same gap, has (+1/−1) at 2.54 eV.", "At a charge of +1, it has 6 O at 1.87 to 1.99 Å, where Ta had 6 O at 1.90 to 2.05 Å. At a charge of −1, it has 5 O at 1.93 to 2.33 Å, where Ta had 6 O at 1.90 to 2.05 Å (of which 1 O is now 2.53 Å away)."], "on_the_method": {"known_error": "This sort of defect wasn't checked systematically, but donors' levels deeper than 0.1 eV were 0.3 eV from measured ones on average, and anion vacancies' 0.5 eV."}}, "run_times": {"this_property": ["Our DFT code, r²SCAN single point, 2 runs (54 atoms): 13 s (32 k-points) and 17 s (72 k-points) on 16 vCPUs.", "Our DFT code, r²SCAN single point with band energies, 4 runs (54 atoms): from 15 s (50 k-points, bands at 4 k-points) to 25 s (32 k-points, bands at 25 k-points) on 16 vCPUs (AMD EPYC), summing to 86 s.", "Our DFT code, HSE06 single point with band energies (54 atoms, 9 k-points, bands at 3 k-points): 2.7 min on 32 vCPUs (AMD EPYC).", "Our DFT code, r²SCAN DFPT Γ-point phonons, permittivity and Born charges with their ground state (54 atoms, 32 k-points, further k-points of its own for the field's response): 5.2 min on 16 vCPUs (AMD EPYC).", "pydefect, finite-size charge corrections, 12 runs: 2 to 4 s each on 4 vCPUs, summing to 30 s.", "Its runs, timed or not, include those on the perfect crystal, and the semilocal search for the defect's structures."]}}